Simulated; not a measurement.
{"formula": "Na2Pa2O5Cl2", "space_group": "I4/mmm", "property": "refractive index and optical absorption", "method": {"name": "r²SCAN by independent particles, moved to HSE06's gap, without excitons, local fields, phonons or spin–orbit coupling", "program": "dft", "known_error": "In our tests on 54 crystals with direct gaps over 1.2 eV, it missed the refractive index measured below the gap by 3% on average, while Abbe numbers were about a quarter too high, and absorption near the edge was often only half the measured."}, "notes": ["If p, d or f levels of Pa form a band edge, spin–orbit coupling mixes them, which can brighten a weak or forbidden transition, though not one that parity forbids, and can shrink the spread between polarisations. r²SCAN misplaces the f levels of Pa, so the transitions from or to them are unreliable.", "The onsets share the error of HSE06's gap. In our three tests on gaps that end in an empty f level, HSE06 without spin–orbit coupling lay 0 to 1.1 eV above the measured optical gap.", "The remaining notes are on the crystal's structure and ground state.", "Few compounds of Pa have been made, so a missing competing phase is likelier than usual.", "Where empty 5f levels set the gap, that in r²SCAN can be far narrower than a hybrid functional's, and we haven't tested it against measurement.", "With spin–orbit coupling a gap in r²SCAN is usually too narrow, so it needn't be nearer the real one than the gap without."], "caution": "Some of these results are doubtful; see the notes after them.", "values": {"refractive_index_at_long_wavelengths": 1.81, "electronic_permittivity": 3.27, "refractive_index_at_589_nm": 1.84, "refractive_index_at_589_nm_by_polarisation": {"across c": 1.85, "along c": 1.83}, "birefringence_at_long_wavelengths": 0.024, "birefringence_at_589_nm": 0.026, "abbe_number": 34, "onset_of_direct_absorption_at_1_per_μm_eV": 5.11, "onset_above_band_gap_eV": 0.46, "onset_of_direct_absorption_at_10_per_μm_eV": 5.53, "direct_absorption_at_589_nm_per_μm": 0, "efficiency_of_an_ideal_solar_cell_0.5_μm_thick_by_direct_absorption_percent": 0.0}, "structure": {"cell": {"a": 4.217, "c": 24.296}, "sites": [["Na", "4e", 0, 0, 0.3228], ["Pa", "4e", 0, 0, 0.0872], ["O", "2a", 0, 0, 0], ["O", "8g", 0, 0.5, 0.1019], ["Cl", "4e", 0, 0, 0.2037]], "relaxed_in": "r²SCAN", "starting_structure": "a calculated one from the Alexandria database"}, "ground_state": {"method": "r²SCAN", "program": "dft", "energy_above_hull_meV_per_atom": 115, "magnetic_order": "none"}, "notes_on_the_results": {"notes": ["Every transition is moved up by 1.54 eV, which makes the least direct gap 4.87 eV, as in HSE06. The band gap in HSE06 is 4.66 eV, and without phonons nothing is absorbed between the two.", "The transition across r²SCAN's least direct gap, at Γ, is weak: its Kane energy 2|p|²/m is 0.03 eV, as a mean over polarisations (0.04 across c and 0.00 along c). Several states lie at each end, and the Kane energy is summed over those at one end. The first transition at that point whose mean Kane energy is 1 eV or more lies 1.66 eV higher.", "Some polarisation reaches 1 per μm at 5.03 eV, and at 5.23 eV all of them do, a spread of 0.19 eV. By axis, it is first reached at 5.23 eV across c and 5.03 eV along c.", "Up to 12 eV, the mean ε₂, smoothed by 0.1 eV, has peaks of 3.5 at 6.3 eV, 3.2 at 7.3 eV and 3.7 at 10.8 eV.", "Spin–orbit coupling, which is left out, narrows the least direct gap by 0.66 eV, and may move the onsets by as much."]}, "run_times": {"this_property": ["HSE06 single point with band energies (11 atoms, 25 k-points, bands at 4 k-points): 39 s on 16 vCPUs (Intel Xeon).", "r²SCAN single point with independent-particle optics (11 atoms, 100 k-points, 50-point k-mesh for the optics, 111 bands, k·p interpolation between the k-points): 45 s on 4 vCPUs (Intel Xeon).", "r²SCAN single point with independent-particle optics (11 atoms, 100 k-points, 1 k-point for the optics, 45 empty bands): 15 s on 4 vCPUs (Intel Xeon).", "Together these used 14 vCPU-minutes."]}}